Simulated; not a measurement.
{"formula": "KCu2InCl6", "space_group": "R-3", "property": "Bader charges", "method": {"name": "r²SCAN+rVV10, with Bader's analysis of the density", "program": "our DFT code", "known_error": "In our tests on over 100 crystals, our DFT code's and VASP's mean charges of an element differed by 0.01 e in the median, and by about 0.3 e at most, in perchlorates, where our DFT code's match a calculation with all the electrons."}, "notes": ["A Bader charge is not an oxidation state: in a salt it's usually smaller, and in an alloy it also counts how the atoms share the space.", "Our own script averages the atoms' charges, and gives any maximum of the density on a bond between two like atoms of a non-metal or metalloid to those atoms.", "The remaining notes are on the crystal's structure and ground state.", "r²SCAN binds monovalent Cu in halides too weakly against divalent Cu and the metal, by 0.3 to 0.5 eV for each Cu atom in our tests against measurement. So it makes the real CuCl, CuBr and CuI unstable, and halides with less Cu too stable.", "r²SCAN+rVV10 puts Cu's and Ag's filled d levels too high, so such a compound's gap is typically 1 to 2 eV too narrow, and can close."], "values": {"mean_charges_e": {"K": 0.86, "Cu": 0.66, "In": 1.72, "Cl": -0.65}, "mean_basin_volumes_Å3": {"K": 20.8, "Cu": 17.4, "In": 13.9, "Cl": 31.0}}, "structure": {"cell": {"a": 6.711, "c": 19.661}, "sites": [["K", "3a", 0, 0, 0], ["Cu", "6c", 0, 0, 0.2312], ["In", "3b", 0, 0, 0.5], ["Cl", "18f", 0.0129, 0.3698, 0.0925]], "relaxed_in": "r²SCAN+rVV10", "starting_structure": "a calculated one from the Alexandria database"}, "ground_state": {"method": "r²SCAN+rVV10", "program": "our DFT code", "energy_above_hull_meV_per_atom": 49, "magnetic_order": "none"}, "run_times": {"this_property": ["Our DFT code, r²SCAN+rVV10 single point with Bader charges (10 atoms, 196 k-points): 51 s on 4 vCPUs (Intel Xeon)."]}}